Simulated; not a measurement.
{"formula": "KSr2F6", "space_group": "Immm", "property": "electric field gradients and quadrupole couplings", "method": {"name": "r²SCAN", "program": "dft", "known_error": "In our tests on 74 crystals, none a known magnet or with a U, 83 quadrupole couplings lay typically 10% from the measured ones, but small ones can be far off, and in four salts with nearly degenerate d orbitals Fe's Mössbauer splittings were mostly 1.6 to 3 times too large."}, "notes": ["The gradients are for atoms at rest. Vzz is the tensor's principal value of largest size. A coupling is the size of eQVzz/h, for the isotope's tabulated quadrupole moment Q (Stone, IAEA, INDC(NDS)-0833, 2021). A site's number counts its element's sites in the structure's order.", "The gradients are those of the magnetic state, whose order, uneven filling of the orbitals or slight distortion can give a site a gradient or an asymmetry that the structure's symmetry forbids. Where it makes a site's atoms differ, the largest is given. An NQR line leaves out the hyperfine field of that order, which would split it.", "The remaining notes are on the crystal's structure and ground state.", "Where the moments lie on non-metals, the gap in r²SCAN can be far narrower than a hybrid functional's.", "r²SCAN can choose the wrong magnetic order, or give one to a crystal that really has none."], "caution": "The crystal's structure or ground state is in some doubt; see the notes after the results.", "structure": {"cell": {"a": 3.997, "b": 5.881, "c": 13.228}, "sites": [["K", "2a", 0, 0, 0], ["Sr", "4i", 0, 0, 0.3178], ["F", "4h", 0, 0.1666, 0.5], ["F", "8l", 0, 0.2524, 0.1702]], "relaxed_in": "r²SCAN", "starting_structure": "a calculated one from the Alexandria database"}, "values": {"sites": {"K": {"Vzz_1e21_V_per_m2": 4.13, "asymmetry": 0.29, "Vzz_axis": "along a", "isotope": "39K", "quadrupole_coupling_size_MHz": 6.03, "highest_NQR_line_MHz": 3.06}, "Sr": {"Vzz_1e21_V_per_m2": -2.39, "asymmetry": 0.25, "isotope": "87Sr", "quadrupole_coupling_size_MHz": 17.6, "highest_NQR_line_MHz": 2.92}, "F1": {"Vzz_1e21_V_per_m2": 26.2, "asymmetry": 0.12}, "F2": {"Vzz_1e21_V_per_m2": 0.7, "asymmetry": 0.06}}}, "ground_state": {"method": "r²SCAN", "program": "dft", "energy_above_hull_meV_per_atom": 51, "magnetic_order": "ferromagnetic", "kind_of_order_is_decided_in_this_method": false}, "notes_on_the_results": {"notes": ["The remaining notes are on the crystal's structure and ground state.", "The magnetic order is undecided, since the lowest states are too close to rank with confidence.", "The gap depends on the order: in r²SCAN and on the same k-points, another state, with opposed spins and no net moment, has a gap that is 0.10 eV wider."]}, "run_times": {"this_property": ["r²SCAN single point with electric field gradients (9 atoms, 432 k-points, spin-polarised): 21 s on 16 vCPUs (Intel Xeon)."]}}